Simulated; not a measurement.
{"formula": "Ta6W5Fe", "space_group": "Immm", "property": "Bader charges", "method": {"name": "r²SCAN, with Bader's analysis of the density", "program": "our DFT code", "known_error": "In our tests on over 100 crystals, our DFT code's and VASP's mean charges of an element differed by 0.01 e in the median, and by about 0.3 e at most, in perchlorates, where our DFT code's match a calculation with all the electrons."}, "notes": ["Sites are numbered by element in the order of the structure's list, and are given only where an element's atoms differ by 0.05 e or more.", "A Bader charge is not an oxidation state: in a salt it's usually smaller, and in an alloy it also counts how the atoms share the space.", "Our own script averages the atoms' charges, and gives any maximum of the density on a bond between two like atoms of a non-metal or metalloid to those atoms.", "Electrons between the atoms, as in an electride, count as an atom's unless the density has a maximum there.", "The values leave out spin–orbit coupling.", "The remaining notes are on the crystal's structure and ground state.", "r²SCAN puts the magnetic metals Cr, Fe and Co too low in energy beside many of their compounds, so one that has been made can seem unstable, most of all where that element is among its competing phases.", "r²SCAN can give a metal moments that are too large, or that the real one lacks, and can choose the wrong order."], "values": {"mean_charges_e": {"Ta": 0.72, "W": -0.75, "Fe": -0.59}, "charges_of_unlike_sites_e": {"W1": -0.82, "W2": -0.66, "W3": -0.8}, "mean_basin_volumes_Å3": {"Ta": 14.7, "W": 18.9, "Fe": 14.5}}, "structure": {"cell": {"a": 4.533, "b": 6.407, "c": 13.587}, "sites": [["Ta", "4g", 0, 0.253, 0], ["Ta", "8l", 0, 0.2484, 0.3349], ["W", "2b", 0, 0.5, 0.5], ["W", "4i", 0, 0, 0.1662], ["W", "4j", 0.5, 0, 0.3339], ["Fe", "2c", 0.5, 0.5, 0]], "relaxed_in": "r²SCAN", "starting_structure": "a calculated one from the Alexandria database"}, "ground_state": {"method": "r²SCAN", "program": "our DFT code", "energy_above_hull_meV_per_atom": 39, "magnetic_order": "antiferromagnetic"}, "run_times": {"this_property": ["Our DFT code, r²SCAN single point with Bader charges (24 atoms, 240 k-points, spin-polarised): 2.6 min on 16 vCPUs (AMD EPYC)."]}}